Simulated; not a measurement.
{"formula": "Sr2ScSbO6", "space_group": "P2_1/c", "property": "point defect", "of": {"defect": "Sb vacancy"}, "method": {"name": "DD-RSH-CAM supercell at one k-point, with the atoms held where r²SCAN left them after a search in PBEsol, and corrected for its size", "program": "Our DFT code for the hybrid's energies, with VASP 6.6.1 for the search and the defect's orbitals, our DFT code for the band gap and the permittivities, and pydefect 0.10.1 for the correction", "known_error": "This sort of defect wasn't checked systematically, but donors' levels deeper than 0.1 eV were 0.4 eV from measured ones on average, and anion vacancies' 0.2 eV. Those checks against measurement, and any on this hybrid's levels in the notes, took its energies from VASP, and weren't repeated with our DFT code's, which are used here."}, "notes": ["Charges from +3 to −5 were calculated, in a supercell of 80 atoms whose images lie 11.4 Å apart. There, at one mean-value k-point, away from Γ, VASP relaxed 78 defect structures with PBEsol, and then, with r²SCAN, the best at each charge that the defect held. A relaxation stops, often at its first step in the second functional, once it is predicted to gain under 4 meV more in the first or 8 meV in the second, and that gain is counted. One that runs out of steps may have up to 50 meV left. The size correction (after Kumagai and Oba) uses a static permittivity of 18 to 21 by axis.", "Only the nearest neighbours are listed, so longer bonds may be left out.", "In our tests on nine oxides of Zn, Cd or main-group metals, DD-RSH-CAM's gap was always wider than the measured one, by 0.7 eV on average. So this gap may be too wide, and levels may lie nearer one edge or both than is given.", "The remaining notes are on the crystal's structure and ground state.", "The gap in r²SCAN is typically 20 to 30% too narrow, by our tests."], "caution": "Some of these results are doubtful; see the notes after them.", "structure": {"cell": {"a": 5.7, "b": 5.689, "c": 9.848, "beta": 125.3}, "sites": [["Sr", "4e", 0.254, 0.0167, 0.7503], ["Sc", "2a", 0, 0, 0], ["Sb", "2d", 0.5, 0, 0.5], ["O", "4e", 0.2001, 0.0074, 0.2568], ["O", "4e", 0.2641, 0.7212, 0.0296], ["O", "4e", 0.3098, 0.2333, 0.0297]], "relaxed_in": "r²SCAN", "starting_structure": "a calculated one from the Materials Project"}, "values": {"host_band_gap_eV": 7.33, "stable_charges": [3, -1, -5], "further_charges_may_be_stable": true, "transition_levels": [{"charges": "+3/-1", "above_valence_band_eV": 2.85, "below_conduction_band_eV": 4.48}, {"charges": "-1/-5", "above_valence_band_eV": 3.29, "below_conduction_band_eV": 4.05}]}, "ground_state": {"method": "r²SCAN", "program": "our DFT code", "energy_above_hull_meV_per_atom": 0, "magnetic_order": "none"}, "notes_on_the_results": {"notes": ["VASP then ran DD-RSH-CAM on ten of the defect's structures and on the perfect cell, with the atoms held. Those are the states that were stable in r²SCAN or might become so, and the hybrid hasn't tested any other charge. The valence-band top is the perfect cell's highest level, moved by r²SCAN's step from its k-point to the true top, and the gap of 7.3 eV is DD-RSH-CAM's by our DFT code. These values leave out spin–orbit coupling, which hardly changes the ground state's gap. DD-RSH-CAM's share of exact exchange falls from 100% at short range to 26% at long range, which is the inverse of the crystal's electronic permittivity, and is half way between at 0.3 Å. Our DFT code then ran each of VASP's DD-RSH-CAM supercells again, with its own PAW files, starting from VASP's spins, and sought no other spin. The hybrid's energies and forces, the potentials for its size corrections and the perfect cell's levels are all our DFT code's. VASP's runs give only the shapes and heights of the defect's orbitals, which decide whether a state counts, and the atoms' shares of the spin.", "A hybrid can put a charge's structures and spins in another order than r²SCAN does, and tends to favour bonds between anions. So any other one that r²SCAN had relaxed was to be repeated too, if by r²SCAN's differences of energy it would come within 0.2 eV of being stable in DD-RSH-CAM, or within 0.8 eV where it has more such bonds than r²SCAN's choice. None came so near.", "As the Fermi level rises through the gap, the defect's charge goes from +3 to −1, then −5. (+3/−1) lies 2.85 eV above the valence-band top and 4.48 eV below the conduction-band bottom. It takes more than one electron at once (negative U), and there the charge +2 lies 0.26 eV higher, +1 lies 0.40 eV higher and 0 lies 0.37 eV higher. (−1/−5) lies 3.29 eV above the valence-band top and 4.05 eV below the conduction-band bottom. It takes more than one electron at once (negative U), and there the charge −2 lies 0.37 eV higher, −3 lies 0.35 eV higher and −4 lies 0.03 eV higher.", "Counting from the valence-band top, the study from r²SCAN's energies, in HSE06's gap of 5.7 eV, has (+3/−1) at 1.79 eV; (−1/−4) at 2.15 eV; (−4/−5) at 2.34 eV. That puts (+3/−1) 3.91 eV, (−1/−4) 3.56 eV and (−4/−5) 3.37 eV below HSE06's conduction-band bottom. That study's energy at a charge of −4 isn't plain r²SCAN's, whose self-interaction tends to spread a carrier. The trapped hole's energy is taken from its orbital, as calculated in the same structure without that carrier.", "At a charge of −5, its 6 nearest O (at first 1.98 Å away) move about 0.2 Å outwards. At a charge of −1, one O atom nearby moves 1.7 Å, and then has 2 O at 1.46 Å. At a charge of +3, one O atom nearby moves 1.8 Å, and then has 2 O at 1.46 Å, while one other O atom moves 1.8 Å, and 6 atoms have between them formed 4 O–O bonds of 1.46 Å.", "At a charge of +2, DD-RSH-CAM leaves a force of 3.5 eV/Å, net of any in the perfect cell, on an atom of a localised state that misses being stable by 0.26 eV, so that state might gain up to some tenths of an eV by relaxing. With self-interaction taken out, the study in r²SCAN traps a hole 2.34 eV from the valence-band top, at a charge of −4. Methods can differ by half an eV or more on such a carrier, even on one structure.", "At a charge of −3 or above, the vacancy's holes can bond the anions around it in many ways. So further starting structures brought those anions together, or moved one towards the empty site. The most promising new structures, if any, were also relaxed in r²SCAN, and count where it finds them clearly lower. A still lower one isn't ruled out. At a charge of −5 the correction for the cell's size is 2.4 eV. It takes the charge as a point, and hasn't been tested here at so high a charge, so what rests on that state is less sure than usual.", "The study in r²SCAN has these doubts, which the hybrid hasn't tested. With the Fermi level at the conduction-band bottom, Sc on Sb's site and a distant vacancy of Sc together may cost less, so there this vacancy may turn into such a pair.", "Separate calculations, on this crystal or similar ones, suggest that, at a charge of −2, −3, −4 or −5, the vacancy may have a lower structure than this search found, in which an atom of another element has left its own site for the empty one. So a level may be off by some tenths of an eV. The values and notes are for the structures that were found, which may persist behind a barrier that wasn't calculated."]}, "run_times": {"this_property": ["Our DFT code, r²SCAN DFPT permittivity and Born charges with their ground state (20 atoms, 36 k-points, further k-points of its own for the field's response): 17 s on 16 vCPUs (AMD EPYC).", "Our DFT code, RPA@r²SCAN dielectric matrix at one q-point with its ground state (20 atoms, 2 k-points, 1,087 empty bands, 150 eV screening cutoff): 34 s on 16 vCPUs (Intel Xeon).", "Our DFT code, DD-RSH-CAM single point (20 atoms, 24 k-points): 85 s on 16 vCPUs (Intel Xeon).", "Our DFT code, DD-RSH-CAM's screened stand-in single point with band energies (20 atoms, 24 k-points, bands at 3 k-points): 2.2 min on 16 vCPUs (Intel Xeon).", "Our DFT code, r²SCAN single point (20 atoms, 36 k-points): 11 s on 4 vCPUs (Intel Xeon 6975P-C).", "Our DFT code, HSE06 single point with band energies (20 atoms, 24 k-points, bands at 3 k-points): 95 s on 16 vCPUs (Intel Xeon).", "Our DFT code, r²SCAN single point with band energies (20 atoms, 80 k-points, bands at 4 k-points): 30 s on 4 vCPUs (Intel Xeon).", "Our DFT code, r²SCAN DFPT Γ-point phonons, permittivity and Born charges with their ground state (20 atoms, 36 k-points, further k-points of its own for the field's response): 43 s on 16 vCPUs (AMD EPYC).", "pydefect, finite-size charge corrections, 114 runs: 1 to 4 s each on 4 vCPUs, summing to 4.7 min.", "Our DFT code, DD-RSH-CAM single point of a supercell, 11 runs (1 k-point): from 4.0 min (79 atoms) to 35 min (79 atoms, spin-polarised) on 4 vCPUs (Intel Xeon), summing to 3.1 h.", "Its runs, timed or not, include those on the perfect crystal, and the semilocal search for the defect's structures."]}}